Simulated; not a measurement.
{"formula": "BaBiO(BO3)", "space_group": "Pnma", "property": "phonon spectrum", "method": {"name": "harmonic phonons by finite displacements in r²SCAN", "program": "The DFT code for the forces and phonopy 4.13 for the interpolation, with our own scripts for the force constants and sums", "known_error": "In our tests of r²SCAN on insulators without moments, the highest optical frequency at Γ, without any longitudinal shift, was typically 1.3% from the measured one (91 crystals) and the entropy at 298 K 1.2% (62), with nine in ten within about 6 and 4%, but one soft polar mode was 30% too low."}, "notes": ["The force constants are from frozen waves at 12 distinct wavevectors, on a superlattice that is at least 17 Å across.", "The LO–TO splitting is from Born charges and ε∞ found by perturbation theory with r²SCAN.", "The optical frequencies at Γ are without the shift of the longitudinal modes.", "The sums over the modes are given whether or not the crystal survives to each temperature, and leave out anharmonicity and thermal expansion.", "An instability between the calculated wavevectors could be missed, as could a weak one to a uniform strain.", "The Debye temperature is that of a Debye spectrum with the same mean frequency, and can lie far from the usual one, which rests on the sound waves.", "The dispersion's lines are in the reciprocal axes of the conventional cell, and run from Γ up to the wave that doubles the primitive cell. A point with * is interpolated, which is least sure for the lowest branches, and can make a real mode imaginary. At ζ = 0 the longitudinal modes have their shift for that direction.", "Wavevectors q are in the reciprocal axes of the conventional cell.", "The vibrations are calculated without spin–orbit coupling, which can shift them with such heavy atoms.", "The remaining notes are on the crystal's structure and ground state.", "With spin–orbit coupling a gap in r²SCAN is usually too narrow, so it needn't be nearer the real one than the gap without."], "structure": {"cell": {"a": 8.648, "b": 5.15, "c": 9.715}, "sites": [["Ba", "4c", 0.0069, 0.25, 0.184], ["Bi", "4c", 0.1936, 0.25, 0.562], ["B", "4c", 0.2987, 0.25, 0.9429], ["O", "4c", 0.311, 0.25, 0.0853], ["O", "4c", 0.4241, 0.25, 0.5839], ["O", "8d", 0.2066, 0.5141, 0.3771]], "relaxed_in": "r²SCAN", "starting_structure": "a calculated one from the Materials Project"}, "values": {"has_imaginary_modes": false, "highest_frequency_cm-1": 1373, "optical_frequencies_at_gamma_cm-1": [46, 49, 52, 53, 57, 58, 66, 67, 75, 84, 84, 84, 88, 93, 96, 105, 119, 120, 127, 129, 132, 134, 140, 144, 145, 151, 173, 178, 179, 182, 185, 188, 191, 201, 203, 207, 219, 227, 231, 250, 255, 255, 266, 281, 281, 292, 299, 324, 325, 325, 330, 331, 332, 589, 589, 589, 590, 590, 594, 596, 602, 620, 623, 627, 636, 715, 716, 721, 726, 920, 922, 923, 925, 1224, 1228, 1232, 1260, 1298, 1298, 1300, 1302], "highest_longitudinal_frequency_at_gamma_cm-1": 1373, "frequencies_at_zone_boundary_cm-1": {"q = (0, 0, 1/2)": [32, 32, 35, 35, 47, 47, 55, 55, 56, 56, 74, 74, 78, 78, 86, 86, 103, 103, 109, 109, 125, 125, 134, 134, 136, 136, 140, 140, 164, 164, 175, 175, 185, 185, 188, 188, 202, 202, 213, 213, 249, 249, 253, 253, 280, 280, 281, 281, 296, 296, 328, 328, 328, 328, 343, 343, 589, 589, 590, 590, 596, 596, 598, 598, 624, 624, 631, 631, 716, 716, 724, 724, 922, 922, 924, 924, 1229, 1229, 1261, 1261, 1299, 1299, 1300, 1300], "q = (1/2, 0, 0)": [35, 35, 37, 37, 52, 52, 52, 52, 60, 60, 66, 66, 82, 82, 84, 84, 97, 97, 113, 113, 123, 123, 133, 133, 139, 139, 143, 143, 161, 161, 180, 180, 185, 185, 193, 193, 204, 204, 219, 219, 230, 230, 254, 254, 266, 266, 280, 280, 297, 297, 324, 324, 328, 328, 331, 331, 589, 589, 590, 590, 592, 592, 610, 610, 628, 628, 644, 644, 719, 719, 731, 731, 921, 921, 924, 924, 1226, 1226, 1246, 1246, 1298, 1298, 1301, 1301], "q = (1/2, 0, 1/2)": [36, 36, 40, 40, 43, 43, 49, 49, 69, 69, 70, 70, 80, 80, 86, 86, 101, 101, 109, 109, 128, 128, 130, 130, 136, 136, 140, 140, 164, 164, 172, 172, 181, 181, 192, 192, 207, 207, 209, 209, 249, 249, 254, 254, 279, 279, 280, 280, 297, 297, 327, 327, 328, 328, 328, 328, 589, 589, 590, 590, 597, 597, 602, 602, 632, 632, 638, 638, 721, 721, 724, 724, 922, 922, 922, 922, 1236, 1236, 1244, 1244, 1299, 1299, 1300, 1300], "q = (0, 1/2, 1/2)": [53, 53, 57, 57, 74, 74, 76, 76, 85, 85, 86, 86, 92, 92, 102, 102, 103, 103, 118, 118, 121, 121, 122, 122, 142, 142, 146, 146, 191, 191, 191, 191, 202, 202, 205, 205, 227, 227, 229, 229, 237, 237, 237, 237, 276, 276, 280, 280, 320, 320, 333, 333, 366, 366, 371, 371, 593, 593, 594, 594, 605, 605, 606, 606, 642, 642, 643, 643, 717, 717, 719, 719, 910, 910, 910, 910, 1217, 1217, 1222, 1222, 1338, 1338, 1358, 1358], "q = (1/2, 1/2, 0)": [56, 56, 56, 56, 76, 76, 76, 76, 86, 86, 86, 86, 95, 95, 95, 95, 111, 111, 111, 111, 122, 122, 122, 122, 144, 144, 144, 144, 190, 190, 190, 190, 205, 205, 205, 205, 225, 225, 225, 225, 238, 238, 238, 238, 277, 277, 277, 277, 329, 329, 329, 329, 367, 367, 367, 367, 594, 594, 594, 594, 608, 608, 608, 608, 644, 644, 644, 644, 719, 719, 719, 719, 910, 910, 910, 910, 1220, 1220, 1220, 1220, 1346, 1346, 1346, 1346], "q = (0, 1/2, 0)": [59, 59, 59, 59, 68, 68, 72, 72, 85, 85, 90, 90, 94, 94, 96, 96, 110, 110, 116, 116, 120, 120, 122, 122, 141, 141, 148, 148, 186, 186, 195, 195, 202, 202, 209, 209, 226, 226, 227, 227, 234, 234, 240, 240, 269, 269, 286, 286, 319, 319, 336, 336, 367, 367, 370, 370, 592, 592, 595, 595, 605, 605, 609, 609, 642, 642, 642, 642, 717, 717, 719, 719, 910, 910, 910, 910, 1217, 1217, 1222, 1222, 1336, 1336, 1359, 1359], "q = (1/2, 1/2, 1/2)": [60, 60, 60, 60, 71, 71, 71, 71, 85, 85, 85, 85, 99, 99, 99, 99, 108, 108, 108, 108, 123, 123, 123, 123, 144, 144, 144, 144, 192, 192, 192, 192, 202, 202, 202, 202, 227, 227, 227, 227, 237, 237, 237, 237, 278, 278, 278, 278, 327, 327, 327, 327, 367, 367, 367, 367, 594, 594, 594, 594, 607, 607, 607, 607, 644, 644, 644, 644, 719, 719, 719, 719, 910, 910, 910, 910, 1220, 1220, 1220, 1220, 1346, 1346, 1346, 1346]}, "dispersion_cm-1": {"(ζ, 0, 0)": {"ζ = 0": [0, 0, 0, 46, 49, 52, 53, 57, 58, 66, 67, 75, 84, 84, 84, 87, 94, 96, 105, 119, 127, 129, 132, 134, 134, 141, 144, 145, 151, 173, 179, 182, 185, 189, 190, 191, 201, 207, 219, 219, 227, 231, 250, 255, 266, 266, 281, 281, 292, 299, 324, 325, 325, 331, 332, 332, 589, 589, 589, 590, 590, 594, 602, 617, 620, 623, 636, 650, 716, 721, 726, 734, 920, 922, 923, 925, 1224, 1228, 1232, 1260, 1297, 1298, 1300, 1302], "ζ = 1/4*": [19, 20, 30, 48, 48, 48, 52, 53, 60, 64, 67, 78, 78, 84, 84, 87, 90, 103, 105, 118, 124, 127, 132, 133, 136, 141, 142, 145, 154, 169, 181, 181, 182, 189, 191, 192, 202, 207, 219, 219, 228, 231, 252, 255, 266, 266, 281, 281, 294, 299, 324, 325, 326, 330, 331, 332, 589, 589, 590, 590, 590, 593, 605, 614, 624, 626, 638, 649, 717, 720, 728, 733, 920, 921, 923, 925, 1225, 1227, 1236, 1256, 1298, 1298, 1300, 1302], "ζ = 1/2": [35, 35, 37, 37, 52, 52, 52, 52, 60, 60, 66, 66, 82, 82, 84, 84, 97, 97, 113, 113, 123, 123, 133, 133, 139, 139, 143, 143, 161, 161, 180, 180, 185, 185, 193, 193, 204, 204, 219, 219, 230, 230, 254, 254, 266, 266, 280, 280, 297, 297, 324, 324, 328, 328, 331, 331, 589, 589, 590, 590, 592, 592, 610, 610, 628, 628, 644, 644, 719, 719, 731, 731, 921, 921, 924, 924, 1226, 1226, 1246, 1246, 1298, 1298, 1301, 1301]}, "(0, ζ, 0)": {"ζ = 0": [0, 0, 0, 46, 49, 52, 53, 57, 58, 66, 67, 75, 84, 84, 84, 88, 93, 96, 105, 119, 120, 127, 129, 134, 141, 144, 145, 151, 173, 178, 179, 179, 185, 189, 191, 201, 203, 207, 219, 227, 231, 234, 250, 255, 266, 281, 281, 292, 299, 302, 325, 325, 330, 331, 332, 380, 589, 589, 590, 590, 594, 596, 602, 608, 620, 623, 627, 636, 715, 716, 721, 726, 920, 922, 923, 925, 1224, 1228, 1232, 1260, 1297, 1298, 1302, 1373], "ζ = 1/4": [33, 39, 48, 57, 58, 60, 67, 68, 76, 78, 79, 80, 88, 92, 92, 95, 96, 106, 110, 116, 118, 118, 124, 129, 147, 152, 158, 160, 177, 188, 189, 196, 201, 205, 209, 211, 215, 221, 221, 229, 236, 236, 247, 255, 264, 268, 273, 295, 301, 308, 327, 335, 344, 345, 347, 380, 589, 591, 591, 599, 603, 606, 607, 614, 627, 629, 630, 634, 716, 717, 719, 723, 915, 916, 917, 918, 1220, 1222, 1224, 1240, 1319, 1322, 1326, 1372], "ζ = 1/2": [59, 59, 59, 59, 68, 68, 72, 72, 85, 85, 90, 90, 94, 94, 96, 96, 110, 110, 116, 116, 120, 120, 122, 122, 141, 141, 148, 148, 186, 186, 195, 195, 202, 202, 209, 209, 226, 226, 227, 227, 234, 234, 240, 240, 269, 269, 286, 286, 319, 319, 336, 336, 367, 367, 370, 370, 592, 592, 595, 595, 605, 605, 609, 609, 642, 642, 642, 642, 717, 717, 719, 719, 910, 910, 910, 910, 1217, 1217, 1222, 1222, 1336, 1336, 1359, 1359]}, "(0, 0, ζ)": {"ζ = 0": [0, 0, 0, 46, 49, 52, 53, 57, 58, 66, 67, 75, 84, 84, 84, 87, 93, 96, 108, 119, 120, 127, 130, 132, 134, 141, 144, 145, 151, 178, 178, 179, 182, 185, 189, 191, 201, 203, 210, 219, 227, 250, 255, 255, 266, 281, 281, 292, 295, 299, 324, 325, 330, 331, 332, 356, 589, 589, 589, 590, 590, 596, 602, 603, 622, 623, 627, 636, 715, 716, 721, 726, 920, 922, 923, 925, 1224, 1232, 1260, 1262, 1297, 1298, 1300, 1302], "ζ = 1/4*": [17, 18, 29, 43, 46, 49, 54, 54, 57, 64, 69, 76, 80, 82, 85, 87, 97, 101, 107, 115, 123, 125, 132, 133, 136, 139, 141, 144, 155, 174, 176, 177, 183, 186, 188, 190, 201, 202, 211, 217, 235, 251, 254, 257, 269, 281, 281, 289, 295, 298, 325, 326, 330, 331, 334, 352, 589, 590, 590, 590, 591, 596, 601, 601, 623, 626, 626, 635, 715, 716, 722, 726, 921, 922, 923, 925, 1226, 1231, 1260, 1262, 1298, 1299, 1299, 1301], "ζ = 1/2": [32, 32, 35, 35, 47, 47, 55, 55, 56, 56, 74, 74, 78, 78, 86, 86, 103, 103, 109, 109, 125, 125, 134, 134, 136, 136, 140, 140, 164, 164, 175, 175, 185, 185, 188, 188, 202, 202, 213, 213, 249, 249, 253, 253, 280, 280, 281, 281, 296, 296, 328, 328, 328, 328, 343, 343, 589, 589, 590, 590, 596, 596, 598, 598, 624, 624, 631, 631, 716, 716, 724, 724, 922, 922, 924, 924, 1229, 1229, 1261, 1261, 1299, 1299, 1300, 1300]}}, "density_of_states": {"bin_width_cm-1": 100, "percent_of_modes": [19, 21, 18, 8, 0, 6, 9, 5, 0, 5, 0, 0, 5, 5]}, "mean_frequency_cm-1": 403, "mean_frequency_by_element_cm-1": {"Ba": 101, "Bi": 108, "B": 890, "O": 431}, "debye_temperature_of_the_mean_frequency_K": 774, "widest_gap_cm-1": 292, "branch_groups": [{"branches": 56, "range_cm-1": [0, 380], "kinetic_energy_percent": {"O": 53, "Ba": 21, "Bi": 21}}, {"branches": 12, "range_cm-1": [588, 650], "kinetic_energy_percent": {"O": 92}}, {"branches": 4, "range_cm-1": [715, 734], "kinetic_energy_percent": {"B": 76, "O": 23}}, {"branches": 4, "range_cm-1": [910, 925], "kinetic_energy_percent": {"O": 100}}, {"branches": 4, "range_cm-1": [1217, 1262], "kinetic_energy_percent": {"B": 72, "O": 27}}, {"branches": 4, "range_cm-1": [1297, 1373], "kinetic_energy_percent": {"B": 75, "O": 24}}], "zero_point_energy_meV_per_atom": 75.0, "vibrational_free_energy_meV_per_atom": {"50 K": 75, "100 K": 72, "200 K": 58, "298 K": 37, "600 K": -62, "1000 K": -247}, "vibrational_entropy_J_per_K_mol_atoms": {"50 K": 3.0, "100 K": 8.3, "200 K": 17.2, "298 K": 24.0, "600 K": 38.2, "1000 K": 50.0}, "isochoric_heat_capacity_J_per_K_mol_atoms": {"50 K": 5.2, "100 K": 10.3, "200 K": 15.4, "298 K": 18.2, "600 K": 22.2, "1000 K": 23.8}, "isochoric_specific_heat_at_298_K_J_per_g_K": 0.303, "mean_on_site_force_constant_N_per_m": {"Ba": 95, "Bi": 277, "B": 618, "O": 258}, "rms_displacement_along_one_axis_at_298_K_Å": {"Ba": 0.093, "Bi": 0.091, "B": 0.093, "O": 0.108}, "rms_displacement_along_one_axis_at_0_K_Å": {"Ba": 0.038, "Bi": 0.033, "B": 0.056, "O": 0.063}, "rms_displacement_by_axis_at_298_K_Å": {"Ba": {"a": 0.093, "b": 0.098, "c": 0.086}, "Bi": {"a": 0.094, "b": 0.082, "c": 0.097}, "B": {"a": 0.106, "b": 0.075, "c": 0.095}, "O": {"a": 0.127, "b": 0.093, "c": 0.101}}}, "ground_state": {"method": "r²SCAN", "program": "dft", "energy_above_hull_meV_per_atom": 0, "magnetic_order": "none"}, "notes_on_the_results": {"notes": ["The zone's boundary is listed only where a wave doubles the cell. The softest mode there has 59% of its kinetic energy on Bi, 28% on Ba and 12% on O, and moves the atoms mostly along b. Bi moves furthest.", "The remaining notes are on the crystal's structure and ground state.", "Without spin–orbit coupling, a wide gap in r²SCAN of an oxide of Bi is typically within about 10% of the measured edge of absorption."]}, "run_times": {"this_property": ["r²SCAN single point (28 atoms, 32 k-points): 46 s on 4 vCPUs (AMD EPYC).", "r²SCAN single point, 110 runs: from 12 s (28 atoms, 32 k-points) to 53 s (56 atoms, 16 k-points) on 16 vCPUs (AMD EPYC), summing to 57 min.", "r²SCAN single point, 45 runs (112 atoms): from 52 s (2×2×2 k-mesh) to 2.4 min (8 k-points) on 16 vCPUs, summing to 54 min.", "r²SCAN DFPT permittivity and Born charges with their ground state (28 atoms, 24 k-points, further k-points of its own for the field's response): 38 s on 16 vCPUs (AMD EPYC).", "phonopy, phonon spectrum and thermal properties from given force constants (28 atoms): 5 s on 4 vCPUs (AMD EPYC).", "phonopy, phonon density of states from given force constants (28 atoms): 3 s on 4 vCPUs (AMD EPYC).", "phonopy, phonon dispersion from given force constants (28 atoms): 2 s on 4 vCPUs (AMD EPYC).", "Together these used 30 vCPU-hours."]}}